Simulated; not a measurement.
{"formula": "TbCu2Si2", "space_group": "I4/mmm", "property": "optical response and colour of a metal", "method": {"name": "r²SCAN", "program": "our DFT code", "known_error": "In our tests on 21 metals, its reflectance near 633 nm missed the measured one by 4 percentage points in the median, but by 19 to 28 in copper, TiN and AuAl₂, and in an earlier test by 38 in VN."}, "notes": ["The spectrum is that of independent particles, without local fields or spin–orbit coupling. The free electrons' damping isn't calculated, but taken as 0.1 eV. The transitions between bands are smeared by 0.1 eV, and their lifetimes, which would smooth peaks and dips, are left out.", "A reflectance is a flat surface's at normal incidence, and the colour is that of its mirror reflection in daylight. They and ε are means over polarisations. The film is free-standing and has that mean ε, and the sunlight is AM1.5G. The sphere is far smaller than the wavelength, and a value for a range is a mean over photon energy.", "r²SCAN puts the filled d bands of Cu too high, so any transitions from them begin too low, in a true metal by some tenths of an eV. The 4f electrons of Tb are held in the core, so every transition from or to them is missing.", "The lowest plasmon is taken as the first energy at which ε₁ rises through zero with an ε₂ under 2, or under 5 if that zero is sharp. The strongest peak of energy loss can lie far higher. Over 8 eV ε₁ often grazes zero, so the plasmon can be many eV wide, and another zero could have counted. Its energy hasn't been tested against measurement.", "The remaining notes are on the crystal's structure and ground state.", "Tb is calculated as trivalent, with its 4f electrons held in the core, so their moment and levels are left out. Its PAW file is pslibrary's, regenerated with an added f projector that was set by agreement with VASP."], "structure": {"cell": {"a": 3.969, "c": 9.897}, "sites": [["Tb", "2a", 0, 0, 0], ["Cu", "4d", 0, 0.5, 0.25], ["Si", "4e", 0, 0, 0.3812]], "relaxed_in": "r²SCAN", "starting_structure": "a calculated one from the Materials Project"}, "values": {"unscreened_plasma_energy_of_free_electrons_eV": 5.16, "polarisation_of_plasmon_and_onset": "none, as they are those of the mean ε", "lowest_plasmon_eV": 16.79, "interband_onset_eV": null, "reflectance_percent": {"450 nm": 48, "550 nm": 46, "633 nm": 54, "650 nm": 54}, "permittivity_at_633_nm": {"ε1": -0.48, "ε2": 20}, "interband_ε2": {"0.5 eV": 17, "0.75 eV": 18, "1 eV": 16, "1.25 eV": 16, "1.5 eV": 19, "2 eV": 18, "3 eV": 15, "5 eV": 9.9}, "plasmonic_quality_−ε1/ε2_at_633_nm": 0.02, "colour_CIELAB": {"L*": 75, "a*": 6, "b*": 0, "C*": 6}, "sunlight_absorbed_by_an_opaque_piece_percent": 46, "daylight_through_a_10_nm_film_percent": 28, "width_of_hyperbolic_range_eV": 0.0, "absorption_of_a_small_sphere_in_water_um2_per_um3": {"400 to 700 nm": 15, "700 to 1350 nm": 6.5}, "mean_interband_ε2_from_800_to_2500_nm": 17}, "ground_state": {"method": "r²SCAN", "program": "our DFT code", "energy_above_hull_meV_per_atom": 0, "magnetic_order_without_4f_moments": "none"}, "notes_on_the_results": {"notes": ["The free electrons' plasma energy is 5.16 eV (5.1 across c and 5.2 along c). The mean ε₁ first rises through zero at 1.14 eV, but with an ε₂ of 16 that is too damped to count as a plasmon. The lowest zero that is sharp, or has little loss, is the plasmon at 16.79 eV.", "Up to 8 eV, the mean ε₂ of the transitions between bands has local peaks of 18 at 0.7 eV and 23 at 1.8 eV. It is already over 1 at 0.3 eV, the lowest energy that is looked at, so no onset is given. A clear window, in which it stays under 1 just above the plasmon, is looked for only where the plasmon lies under 5 eV.", "Between 0.5 and 5 eV, a small sphere of it in water absorbs with its most prominent peak at 1.14 eV, where its cross-section for each volume is 8.3 μm² per μm³ and ε is −3.3 + 9.5i for the polarisation that absorbs most. By 5 eV that cross-section has risen further, to 53. The sphere's plasmon needs ε₁ near −3.5 and a small ε₂.", "From 2.94 eV to 3.42 eV, ε₁ is negative for one polarisation and positive for another, and that is the widest of several such stretches. But to count as hyperbolic it has to be larger in size than ε₂ in both, and no such range is 0.05 eV wide. Within that stretch it comes nearest at 3.25 eV, where ε is 0.63 + 13i across c and −0.60 + 12i along c."]}, "run_times": {"this_property": ["Our DFT code, r²SCAN single point with independent-particle optics (5 atoms, 864 k-points, 30 empty bands): 3.7 min on 4 vCPUs (AMD EPYC)."]}}